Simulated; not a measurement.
{"formula": "MgAg2Ga2", "space_group": "R-3m", "property": "plasma frequency and Fermi velocity", "method": {"name": "r²SCAN", "program": "The DFT code and BoltzTraP2 26.3.1", "known_error": "In our tests on 28 metals, its plasma frequencies missed the measured ones by 13% in the median and were mostly too high, most of all in the magnets Fe and FeSn, at 1.7 and 2.6 times the measured."}, "notes": ["BoltzTraP2 interpolated the bands from 264 irreducible k-points. The sums over the Fermi surface are at 300 K, without spin–orbit coupling. The plasma frequency is Drude's, unscreened. All electrons are taken to have one mean free path λ, which isn't calculated. Correlations that make electrons heavier are left out."], "values": {"plasma_frequency_eV": 7.6, "rms_fermi_velocity_1e5_m_per_s": 12.1, "resistivity_times_mean_free_path_1e-16_ohm_m2": 10.5, "lowest_plasma_frequency_eV": 7.1, "highest_plasma_frequency_eV": 8.51, "resistivity_times_mean_free_path_along_best_axis_1e-16_ohm_m2": 8.62, "resistivity_times_mean_free_path_along_worst_axis_1e-16_ohm_m2": 11.9}, "structure": {"cell": {"a": 4.543, "c": 14.888}, "sites": [["Mg", "3a", 0, 0, 0], ["Ag", "6c", 0, 0, 0.2112], ["Ga", "6c", 0, 0, 0.4099]], "relaxed_in": "r²SCAN", "starting_structure": "a calculated one from the Alexandria database"}, "ground_state": {"method": "r²SCAN", "program": "dft", "energy_above_hull_meV_per_atom": 98, "magnetic_order": "none"}, "notes_on_the_results": {"notes": ["The plasma frequency is 7.10 eV in the ab plane and 8.51 along c, with a root mean square of 7.60. On their own k-mesh, these sums have 0.27 states per eV and atom at the Fermi level.", "The resistivity times λ is 11.9 × 10⁻¹⁶ Ω m² in the ab plane and 8.62 along c, with a harmonic mean of 10.5."]}, "run_times": {"this_property": ["r²SCAN single point with band energies, 3 runs (5 atoms, 675 k-points): from 11 s (bands at 264 k-points) to 13 s (bands at 320 k-points) on 4 vCPUs (Intel Xeon), summing to 36 s.", "BoltzTraP2, band interpolation and Boltzmann transport, 2 runs (5 atoms, 4 bands): 9 s (94 irreducible k-points) and 10 s (264 irreducible k-points) on 4 vCPUs (AMD EPYC).", "Together these used 3.7 vCPU-minutes."]}}